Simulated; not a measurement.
{"guest": "N", "face": "NiSi(111)", "about": "N on the face and between the atoms under it. That bears on whether it gathers at the face of a growing film of NiSi, or is buried in it. The face was cut from the crystal with a = 5.16, b = 3.36, c = 5.60 Å, with Ni and Si outermost.", "coverage": "1 N atom in the cell, or 1.3 on each nm²", "method": "Plane-wave PAW DFT in VASP 6.6.1, with its usual datasets at 450 eV. rev-vdW-DF2 made the structures, from the proposals of the learned potential PET-MAD. RPBE, BEEF-vdW and r²SCAN+rVV10 are single points on those, with all lengths scaled to each one's own lattice. The face is an ideal one, in a small cell with no other defect, and energies are electronic unless they say otherwise. The slab is Ni36Si40, 10.7 Å thick with its lowest 26 atoms held, in a cell of 0.77 nm² by 24.3 Å. Its k-mesh is 2×3 shifted for structures and 4×5 shifted for energies, which are extrapolated from a Gaussian smearing of 0.2 eV, and have a dipole correction. The slab's runs have no spin, and each state was tested for a magnet from one start in rev-vdW-DF2. As the clean slab relaxed, an atom moved by 0.33 Å from the ideal cut. Against rev-vdW-DF2's, lengths are +1.0% in RPBE, +0.5% in BEEF-vdW, -0.8% in r²SCAN+rVV10. A depth is measured from the surface that a ball of radius 4 Å traces as it rolls over the film's nuclei. An atom is on the face where that is negative, shallow down to 2.15 Å, and deep from there to 4.3 Å.", "search": "PET-MAD relaxed 224 starts of the atom, on the face and under it, and found 48 minima that leave the other atoms on their sites. DFT relaxed the lowest few of each zone, and also started in up to three shallow holes where PET-MAD has no minimum. A zone's state is the lowest that ended there. Any structure in which whole planes of the film had slid was set aside, even if lower, since these values are for the unfaulted film. PET-MAD then tried 0 bands between near minima, and 0 pushes of the atom. A top is the highest saddle that DFT converged on the lowest route that was found between two states, and was followed down on both sides. A route may begin at any site on the face whose depth is less than −0.8 Å, since moves along the face are taken to be easier. A lower state or route may exist, and a hop this near the face needn't have the bulk's barrier. Last, as a test, each buried state with a film atom over 0.6 Å off its clean site was shaken at random, by about 0.08 Å an atom, and relaxed again. One such shake can miss an unstable state.", "known_errors": ["Our check against measurements, mostly quoted ones, had only lone atoms in pure metals, with no halogen and only two on a lattice site. It added the interstitials' zero-point energies. For the deepest H's energy against the enthalpy of solution in the bulk, in 14 cases (H), rev-vdW-DF2 was off by a mean 0.11 eV (24% of their mean size), and by 21% in the changes between them, which met our mark. The first figure is 42% in RPBE, 52% in BEEF-vdW and 23% in r²SCAN+rVV10. For the face's state against the deepest, beside the enthalpy of segregation, in 15 cases (C, S, Si and H), rev-vdW-DF2 was off by a mean 0.29 eV (23% of their mean size), and by 56% in the changes between them, which missed our mark. The first figure is 25% in RPBE, 25% in BEEF-vdW and 30% in r²SCAN+rVV10. Those on a lattice site were off by 0.70 eV (50%) and 0.75 eV (79%), against measurements that we had marked beforehand as weak.", "For the barriers against measured ones, most of which are of diffusion in the bulk and were set beside the inner hop's, in 15 cases (C, H, N and O), rev-vdW-DF2 was off by a mean 0.24 eV (18% of their mean size), and by 34% in the changes between them, which missed our mark. The first figure is 17% in RPBE, 19% in BEEF-vdW and 19% in r²SCAN+rVV10.", "In random samples, the differences between a case's states and tops moved by a mean 0.01 eV (1% of their mean size) and at most 0.10 eV, in 174 cases, with two more k-points each way in rev-vdW-DF2. Lone atoms' formation energies then moved by a mean 0.01 eV (1% of their mean size) and at most 0.14 eV, in 171 cases. The Bader charges' grid wasn't tested.", "Our DFT code, a second code with its own datasets, differed on the energies between states and tops by a mean 0.02 eV (1% of their mean size) and at most 0.14 eV, in 122 cases, and in r²SCAN+rVV10 by a mean 0.02 eV (1% of their mean size) and at most 0.15 eV, in 122 cases. It didn't repeat the formation energies.", "On lattice sites, a larger slab moved those differences in rev-vdW-DF2 by a mean 0.11 eV (13% of their mean size) and at most 0.53 eV, in 18 cases, and the formation energies by a mean 0.09 eV (5% of their mean size) and at most 0.59 eV, in 20 cases.", "Between the atoms, a larger slab moved those differences in rev-vdW-DF2 by a mean 0.08 eV (4% of their mean size) and at most 0.37 eV, in 9 cases, and the formation energies by a mean 0.05 eV (4% of their mean size) and at most 0.20 eV, in 9 cases.", "With three times the starts, on the same potential, 1 of 119 states and 1 of 15 tops were new or over 0.05 eV lower."], "states": {"on the face": {"formation_energy_eV": {"from": "NH3 less 3/2 H2, in the gas", "rev-vdW-DF2": 0.13, "RPBE": 0.49, "BEEF-vdW": 0.2, "r²SCAN+rVV10": 0.15, "range": "0.36 eV, 148% of their mean size", "signs": "agree"}, "in_rev-vdW-DF2": {"depth_Å": -1.13, "height_over_the_clean_face's_outermost_atoms_Å": 0.51, "nearest_neighbours_Å": {"Si": [1.78, 1.82, 1.86]}, "bader_charge_e": -2.07, "largest_move_of_a_film_atom_Å": 0.35, "strain_energy_of_the_film_without_its_guests_on_the_structures_mesh_eV": 0.39, "wavenumbers_cm-1": "435 511 579", "it_and_its_neighbours_Å": "N 0.00 0.00 0.51; Si -0.94 -1.31 -0.24; Si 1.62 -0.41 -0.22; Si -0.54 1.53 -0.40"}}, "shallow": {"formation_energy_eV": {"from": "NH3 less 3/2 H2, in the gas", "rev-vdW-DF2": 1.71, "RPBE": 2.13, "BEEF-vdW": 1.8, "r²SCAN+rVV10": 1.91, "range": "0.42 eV, 22% of their mean size", "signs": "agree"}, "energy_over_that_on_the_face_eV": {"rev-vdW-DF2": 1.58, "RPBE": 1.64, "BEEF-vdW": 1.6, "r²SCAN+rVV10": 1.76, "range": "0.18 eV, 11% of their mean size", "signs": "agree"}, "in_rev-vdW-DF2": {"depth_Å": 1.28, "height_over_the_clean_face's_outermost_atoms_Å": -1.87, "nearest_neighbours_Å": {"Si": [1.77, 1.78, 1.8], "Ni": [1.98]}, "bader_charge_e": -2.09, "largest_move_of_a_film_atom_Å": 0.85, "strain_energy_of_the_film_without_its_guests_on_the_structures_mesh_eV": 1.79, "wavenumbers_cm-1": "469 661 702", "it_and_its_neighbours_Å": "N 0.00 0.00 -1.87; Si -1.29 -0.79 -2.79; Si 1.44 0.01 -2.91; Si 0.11 -0.54 -0.16; Ni -0.45 1.65 -0.88"}}, "deep": {"formation_energy_eV": {"from": "NH3 less 3/2 H2, in the gas", "rev-vdW-DF2": 1.97, "RPBE": 2.5, "BEEF-vdW": 2.25, "r²SCAN+rVV10": 2.11, "range": "0.53 eV, 24% of their mean size", "signs": "agree"}, "energy_over_that_on_the_face_eV": {"rev-vdW-DF2": 1.84, "RPBE": 2.01, "BEEF-vdW": 2.05, "r²SCAN+rVV10": 1.96, "range": "0.21 eV, 11% of their mean size", "signs": "agree"}, "in_rev-vdW-DF2": {"depth_Å": 2.45, "height_over_the_clean_face's_outermost_atoms_Å": -2.82, "nearest_neighbours_Å": {"Si": [1.75, 1.84], "Ni": [1.95, 2.04, 2.06]}, "bader_charge_e": -1.8, "largest_move_of_a_film_atom_Å": 0.6, "strain_energy_of_the_film_without_its_guests_on_the_structures_mesh_eV": 1.05, "wavenumbers_cm-1": "416 512 684", "it_and_its_neighbours_Å": "N 0.00 0.00 -2.82; Si -0.83 -1.41 -2.19; Si -0.32 1.82 -2.81; Ni 0.98 -1.16 -4.04; Ni 1.06 0.54 -1.16; Ni -1.44 0.24 -4.28"}}}, "barriers": {"rates": "By transition-state theory for one atom, at kT/h over the highest in free energy of the top and the two states, with no tunnelling or count of equivalent paths. Only that atom vibrates, harmonically and as in rev-vdW-DF2, with modes under 50 cm⁻¹ raised to that. At a top it has the two modes across its own motion.", "°C": [200, 300, 400], "from the face to the shallow state": "Unknown, which doesn't show that it's high. The search hadn't ended after 170 DFT calculations.", "from the shallow state to the deep state": {"route": "PET-MAD had no route, so DFT searched from the straight line between the two states.", "inward": {"barrier_eV": {"rev-vdW-DF2": 1.17, "RPBE": 1.21, "BEEF-vdW": 1.3, "r²SCAN+rVV10": 1.28, "range": "0.13 eV, 10% of their mean size"}, "rev-vdW-DF2_zero_point_change_to_the_top_eV": -0.04, "rev-vdW-DF2_prefactor_at_300_°C_per_s": "9.4e+12", "log10_rate_constant_per_s": {"rev-vdW-DF2": [0.9, 3.1, 4.6], "RPBE": [0.5, 2.7, 4.3], "BEEF-vdW": [-0.5, 1.9, 3.6], "r²SCAN+rVV10": [-0.3, 2.1, 3.7], "range": [1.4, 1.2, 1.0]}}, "outward": {"barrier_eV": {"rev-vdW-DF2": 0.91, "RPBE": 0.83, "BEEF-vdW": 0.85, "r²SCAN+rVV10": 1.08, "range": "0.25 eV, 27% of their mean size"}, "rev-vdW-DF2_zero_point_change_to_the_top_eV": -0.03, "rev-vdW-DF2_prefactor_at_300_°C_per_s": "7.8e+12", "log10_rate_constant_per_s": {"rev-vdW-DF2": [3.5, 5.2, 6.3], "RPBE": [4.3, 5.8, 6.9], "BEEF-vdW": [4.1, 5.7, 6.8], "r²SCAN+rVV10": [1.6, 3.6, 5.0], "range": [2.7, 2.2, 1.9]}}, "top_in_rev-vdW-DF2": {"depth_Å": 1.58, "height_over_the_clean_face's_outermost_atoms_Å": -2.11, "nearest_neighbours_Å": {"Si": [1.77, 1.79, 1.96], "Ni": [1.92]}, "bader_charge_e": -1.96, "largest_move_of_a_film_atom_Å": 0.97, "strain_energy_of_the_film_without_its_guests_on_the_structures_mesh_eV": 1.54, "wavenumbers_cm-1": "520 659", "it_and_its_neighbours_Å": "N 0.00 0.00 -2.11; Si -0.26 1.51 -2.99; Si -0.62 -1.66 -2.36; Ni 1.45 0.02 -0.85; Si -0.64 0.73 -0.41"}, "minima_on_its_two_sides_in_rev-vdW-DF2": {"outer": {"is": "shallow", "depth_Å": 1.48, "eV_against_the_top_on_the_structures_mesh": -0.04}, "inner": {"is": "deep", "depth_Å": 2.45, "eV_against_the_top_on_the_structures_mesh": -0.91}}}}, "doubts": ["Some of these results are doubtful; see the notes after them."], "notes_on_the_results": {"doubts": ["The top before the deep state has a whole plane of the film shifted sideways by 0.3 Å, so its energy may depend on the slab's size."]}, "run_times": ["rev-vdW-DF2 single points on a crystal at several volumes in VASP (8 atoms): 1,259 s on 16 vCPUs (AMD EPYC).", "RPBE single points on a crystal at several volumes in VASP (8 atoms): 200 s on 16 vCPUs (AMD EPYC).", "BEEF-vdW single points on a crystal at several volumes in VASP (8 atoms): 592 s on 16 vCPUs (AMD EPYC).", "r²SCAN+rVV10 single points on a crystal at several volumes in VASP (8 atoms): 719 s on 16 vCPUs (AMD EPYC).", "a search with the learned potential PET-MAD, 4 runs (76 to 77 atoms): 47 to 443 s each on 16 vCPUs (AMD EPYC).", "rev-vdW-DF2 relaxation of a slab in VASP, with the learned potential PET-MAD choosing the steps, 19 runs (76 to 77 atoms): 459 to 2,012 s each on 16 vCPUs (AMD EPYC, Intel Xeon).", "rev-vdW-DF2 single point on a slab in VASP, with Bader's charges by critic2, 6 runs (76 to 77 atoms): 612 to 1,086 s each on 16 vCPUs (AMD EPYC).", "RPBE, BEEF-vdW and r²SCAN+rVV10 single points on a slab in VASP, 5 runs (76 to 77 atoms): 2,665 to 4,988 s each on 16 vCPUs (AMD EPYC, Intel Xeon).", "rev-vdW-DF2 test for spin in VASP (76 atoms): 4,757 s on 16 vCPUs (AMD EPYC).", "rev-vdW-DF2 test for spin, force constants of a guest, and single point without it in VASP, 4 runs (77 atoms): 3,185 to 6,006 s each on 16 vCPUs (AMD EPYC).", "rev-vdW-DF2 band between two minima in VASP, with the learned potential PET-MAD choosing the steps, 2 runs (77 atoms): 14,228 to 16,756 s each on 32 vCPUs (AMD EPYC).", "rev-vdW-DF2 relaxation of a molecule, and its single points in four functionals, in VASP, 2 runs (2 to 4 atoms): 132 to 197 s each on 16 vCPUs (AMD EPYC, Intel Xeon)."]}